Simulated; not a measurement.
{"formula": "Zn3As2O6", "space_group": "P2_1/c", "property": "phonon spectrum", "method": {"name": "harmonic phonons by finite displacements in r²SCAN", "program": "The DFT code for the forces and phonopy 4.13 for the interpolation, with our own scripts for the force constants and sums", "known_error": "In our tests of r²SCAN on insulators without moments, the highest optical frequency at Γ, without any longitudinal shift, was typically 1.3% from the measured one (91 crystals) and the entropy at 298 K 1.2% (62), with nine in ten within about 6 and 4%, but one soft polar mode was 30% too low."}, "notes": ["The force constants are from frozen waves at 8 distinct wavevectors, on a superlattice that is at least 10 Å across.", "The LO–TO splitting is from Born charges and ε∞ found by perturbation theory with r²SCAN.", "The sums over the modes are given whether or not the crystal survives to each temperature, and leave out anharmonicity and thermal expansion.", "An instability between the calculated wavevectors could be missed, as could a weak one to a uniform strain.", "The Debye temperature is that of a Debye spectrum with the same mean frequency, and can lie far from the usual one, which rests on the sound waves.", "The dispersion's lines are in the reciprocal axes of the conventional cell, and run from Γ up to the wave that doubles the primitive cell. A point with * is interpolated, which is least sure for the lowest branches, and can make a real mode imaginary. At ζ = 0 the longitudinal modes have their shift for that direction. Only the lowest and the highest modes are listed, and … stands for the rest.", "Wavevectors q are in the reciprocal axes of the conventional cell.", "The remaining notes are on the crystal's structure and ground state.", "The gap in r²SCAN is typically 20 to 30% too narrow, by our tests."], "structure": {"cell": {"a": 8.292, "b": 5.185, "c": 15.912, "beta": 97.62}, "sites": [["Zn", "4e", 0.0116, 0.0388, 0.3107], ["Zn", "4e", 0.1098, 0.1182, 0.0683], ["Zn", "4e", 0.3694, 0.1368, 0.241], ["As", "4e", 0.2407, 0.5301, 0.37], ["As", "4e", 0.3314, 0.6236, 0.1077], ["O", "4e", 0.0852, 0.6797, 0.2983], ["O", "4e", 0.1136, 0.0179, 0.9494], ["O", "4e", 0.1377, 0.0263, 0.6064], ["O", "4e", 0.2213, 0.2163, 0.3241], ["O", "4e", 0.2751, 0.5687, 0.6449], ["O", "4e", 0.4254, 0.4921, 0.2054]], "relaxed_in": "r²SCAN", "starting_structure": "a measured one from the Crystallography Open Database"}, "values": {"has_imaginary_modes": false, "highest_frequency_cm-1": 820, "optical_frequencies_at_gamma_cm-1": [29, 32, 54, 57, 57, 59, 67, 74, 75, 78, 85, 89, 92, 92, 95, 97, 97, 101, 103, 103, 104, 114, 116, 117, 120, 121, 122, 127, 128, 128, 131, 135, 138, 146, 149, 164, 168, 168, 175, 178, 180, 184, 186, 187, 188, 195, 200, 200, 205, 212, 219, 219, 220, 227, 227, 231, 234, 236, 249, 251, 261, 261, 264, 270, 274, 282, 284, 284, 286, 289, 291, 300, 303, 311, 316, 320, 322, 322, 322, 335, 338, 474, 475, 488, 489, 490, 497, 508, 508, 510, 511, 512, 514, 528, 529, 535, 538, 539, 539, 540, 541, 547, 548, 573, 575, 617, 617, 625, 631, 633, 637, 638, 648, 649, 664, 669, 681, 684, 704, 722, 724, 749, 762, 762, 765, 767, 773, 812, 812], "frequencies_at_zone_boundary_cm-1": {"q = (0, 0, 1/2)": [15, 15, 23, 23, 42, 42, 53, 53, 69, 69, 78, 78, 82, 82, 88, 88, 91, 91, 96, 96, 102, 102, 105, 105, 115, 115, 117, 117, 119, 119, 127, 127, 133, 133, 140, 140, 147, 147, 165, 165, 170, 170, 181, 181, 185, 185, 191, 191, 198, 198, 207, 207, 213, 213, 219, 219, 230, 230, 231, 231, 241, 241, 260, 260, 264, 264, 271, 271, 284, 284, 286, 286, 290, 290, 302, 302, 313, 313, 321, 321, 322, 322, 337, 337, 474, 474, 489, 489, 497, 497, 509, 509, 511, 511, 515, 515, 531, 531, 538, 538, 539, 539, 543, 543, 548, 548, 574, 574, 617, 617, 632, 632, 637, 637, 648, 648, 663, 663, 682, 682, 706, 706, 723, 723, 762, 762, 766, 766, 771, 771, 812, 812], "q = (1/2, 0, 0)": [28, 28, 39, 43, 46, 50, 53, 56, 56, 64, 65, 74, 85, 85, 88, 88, 91, 93, 95, 95, 96, 98, 103, 112, 115, 116, 116, 118, 118, 125, 127, 135, 139, 140, 140, 144, 150, 156, 159, 162, 163, 166, 174, 175, 178, 180, 183, 186, 190, 198, 204, 207, 211, 217, 224, 229, 232, 232, 234, 234, 246, 251, 253, 255, 261, 263, 264, 271, 285, 287, 288, 288, 296, 297, 298, 300, 313, 315, 316, 319, 320, 326, 337, 338, 474, 475, 488, 490, 493, 495, 495, 499, 515, 517, 518, 521, 531, 535, 535, 539, 542, 547, 548, 548, 562, 564, 565, 570, 617, 617, 628, 628, 630, 634, 648, 649, 655, 656, 672, 693, 695, 702, 714, 724, 753, 754, 758, 760, 780, 786, 816, 820], "q = (1/2, 0, 1/2)": [35, 35, 41, 41, 47, 47, 52, 52, 56, 56, 75, 75, 79, 79, 90, 90, 92, 92, 96, 96, 97, 97, 109, 109, 116, 116, 118, 118, 123, 123, 128, 128, 138, 138, 147, 147, 150, 150, 157, 157, 163, 163, 178, 178, 181, 181, 183, 183, 195, 195, 206, 206, 214, 214, 227, 227, 231, 231, 233, 233, 248, 248, 255, 255, 262, 262, 267, 267, 286, 286, 289, 289, 295, 295, 300, 300, 314, 314, 317, 317, 324, 324, 338, 338, 475, 475, 489, 489, 494, 494, 497, 497, 516, 516, 520, 520, 535, 535, 536, 536, 543, 543, 549, 549, 563, 563, 568, 568, 617, 617, 627, 627, 631, 631, 648, 648, 656, 656, 686, 686, 696, 696, 720, 720, 753, 753, 759, 759, 782, 782, 818, 818], "q = (1/2, 1/2, 0)": [56, 56, 63, 63, 67, 67, 73, 73, 74, 74, 81, 81, 83, 83, 87, 87, 95, 95, 96, 96, 103, 103, 106, 106, 109, 109, 112, 112, 116, 116, 124, 124, 127, 127, 139, 139, 159, 159, 171, 171, 174, 174, 180, 180, 182, 182, 190, 190, 196, 196, 198, 198, 211, 211, 216, 216, 221, 221, 225, 225, 237, 237, 243, 243, 258, 258, 276, 276, 287, 287, 292, 292, 307, 307, 309, 309, 312, 312, 318, 318, 327, 327, 331, 331, 471, 471, 483, 483, 490, 490, 496, 496, 509, 509, 510, 510, 519, 519, 524, 524, 552, 552, 554, 554, 563, 563, 569, 569, 626, 626, 641, 641, 644, 644, 668, 668, 669, 669, 698, 698, 710, 710, 720, 720, 747, 747, 756, 756, 771, 771, 810, 810], "q = (0, 1/2, 0)": [57, 57, 59, 59, 69, 69, 70, 70, 73, 73, 75, 75, 82, 82, 87, 87, 96, 96, 100, 100, 101, 101, 106, 106, 110, 110, 112, 112, 118, 118, 123, 123, 133, 133, 143, 143, 159, 159, 163, 163, 173, 173, 183, 183, 185, 185, 193, 193, 195, 195, 201, 201, 205, 205, 215, 215, 220, 220, 226, 226, 239, 239, 242, 242, 258, 258, 272, 272, 286, 286, 294, 294, 306, 306, 310, 310, 313, 313, 317, 317, 329, 329, 331, 331, 472, 472, 483, 483, 492, 492, 497, 497, 508, 508, 511, 511, 524, 524, 528, 528, 546, 546, 548, 548, 563, 563, 568, 568, 628, 628, 640, 640, 642, 642, 671, 671, 671, 671, 701, 701, 713, 713, 720, 720, 751, 751, 755, 755, 769, 769, 808, 808], "q = (1/2, 1/2, 1/2)": [59, 59, 62, 62, 67, 67, 68, 68, 75, 75, 80, 80, 84, 84, 87, 87, 94, 94, 100, 100, 101, 101, 107, 107, 108, 108, 111, 111, 118, 118, 121, 121, 131, 131, 136, 136, 162, 162, 166, 166, 177, 177, 180, 180, 183, 183, 188, 188, 196, 196, 197, 197, 210, 210, 218, 218, 221, 221, 224, 224, 237, 237, 243, 243, 259, 259, 275, 275, 290, 290, 291, 291, 306, 306, 311, 311, 311, 311, 318, 318, 327, 327, 331, 331, 472, 472, 483, 483, 493, 493, 493, 493, 509, 509, 510, 510, 520, 520, 523, 523, 552, 552, 553, 553, 563, 563, 568, 568, 627, 627, 639, 639, 648, 648, 664, 664, 671, 671, 697, 697, 713, 713, 718, 718, 747, 747, 756, 756, 771, 771, 810, 810], "q = (0, 1/2, 1/2)": [59, 59, 60, 60, 66, 66, 67, 67, 74, 74, 76, 76, 81, 81, 88, 88, 98, 98, 100, 100, 102, 102, 107, 107, 109, 109, 112, 112, 117, 117, 123, 123, 133, 133, 143, 143, 159, 159, 163, 163, 175, 175, 182, 182, 187, 187, 188, 188, 198, 198, 198, 198, 207, 207, 214, 214, 222, 222, 227, 227, 240, 240, 240, 240, 259, 259, 270, 270, 291, 291, 291, 291, 306, 306, 311, 311, 312, 312, 317, 317, 329, 329, 331, 331, 472, 472, 483, 483, 494, 494, 494, 494, 509, 509, 510, 510, 526, 526, 526, 526, 546, 546, 548, 548, 563, 563, 567, 567, 628, 628, 637, 637, 646, 646, 667, 667, 674, 674, 700, 700, 714, 714, 720, 720, 751, 751, 754, 754, 769, 769, 808, 808]}, "dispersion_cm-1": {"(ζ, 0, 0)": {"ζ = 0": [0, 0, 0, 29, 32, 55, 57, 57, 59, 67, 74, 75, 80, 85, 89, 92, 92, "…", 765, 773, 788, 812, 812], "ζ = 1/4*": [19, 23, 28, 38, 39, 41, 52, 61, 62, 67, 68, 72, 83, 84, 88, "…", 762, 779, 787, 814, 816], "ζ = 1/2": [28, 28, 39, 43, 46, 50, 53, 56, 56, 64, 65, 74, 85, 85, 88, 88, "…", 760, 780, 786, 816, 820]}, "(0, ζ, 0)": {"ζ = 0": [0, 0, 0, 29, 32, 54, 57, 58, 59, 67, 74, 75, 78, 85, 89, 92, 93, "…", 765, 767, 774, 812, 812], "ζ = 1/4*": [27, 33, 40, 54, 55, 56, 64, 66, 67, 69, 78, 82, 86, 86, 88, "…", 759, 768, 772, 810, 810], "ζ = 1/2": [57, 57, 59, 59, 69, 69, 70, 70, 73, 73, 75, 75, 82, 82, 87, 87, 96, 96, 100, 100, 101, 101, 106, 106, 110, 110, 112, 112, 118, 118, "…", 720, 720, 751, 751, 755, 755, 769, 769, 808, 808]}, "(0, 0, ζ)": {"ζ = 0": [0, 0, 0, 29, 32, 57, 57, 57, 59, 67, 74, 75, 79, 85, 89, 92, 92, "…", 766, 768, 773, 812, 812], "ζ = 1/4*": [8, 10, 17, 29, 30, 54, 55, 55, 64, 69, 75, 76, 80, 84, 90, "…", 766, 769, 772, 812, 812], "ζ = 1/2": [15, 15, 23, 23, 42, 42, 53, 53, 69, 69, 78, 78, 82, 82, 88, 88, 91, 91, 97, 97, 102, 102, 105, 105, 115, 115, 117, 117, 119, 119, "…", 723, 723, 762, 762, 766, 766, 771, 771, 812, 812]}}, "density_of_states": {"bin_width_cm-1": 50, "percent_of_modes": [2, 13, 13, 10, 10, 8, 8, 0, 0, 6, 9, 4, 5, 4, 3, 4, 2]}, "mean_frequency_cm-1": 336, "mean_frequency_by_element_cm-1": {"Zn": 183, "As": 241, "O": 444}, "debye_temperature_of_the_mean_frequency_K": 645, "widest_gap_cm-1": 132, "branch_groups": [{"branches": 84, "range_cm-1": [0, 339], "kinetic_energy_percent": {"Zn": 41, "O": 35, "As": 25}}, {"branches": 2, "range_cm-1": [471, 475], "kinetic_energy_percent": {"O": 91}}, {"branches": 22, "range_cm-1": [483, 579], "kinetic_energy_percent": {"O": 90}}, {"branches": 16, "range_cm-1": [617, 724], "kinetic_energy_percent": {"O": 88, "As": 11}}, {"branches": 6, "range_cm-1": [747, 791], "kinetic_energy_percent": {"O": 90}}, {"branches": 2, "range_cm-1": [808, 820], "kinetic_energy_percent": {"O": 92}}], "zero_point_energy_meV_per_atom": 62.5, "vibrational_free_energy_meV_per_atom": {"50 K": 62, "100 K": 60, "200 K": 47, "298 K": 27, "600 K": -72, "1000 K": -258}, "vibrational_entropy_J_per_K_mol_atoms": {"50 K": 2.5, "100 K": 7.4, "200 K": 16.2, "298 K": 23.3, "600 K": 38.4, "1000 K": 50.5}, "isochoric_heat_capacity_J_per_K_mol_atoms": {"50 K": 4.6, "100 K": 9.7, "200 K": 15.9, "298 K": 19.4, "600 K": 23.2, "1000 K": 24.3}, "isochoric_specific_heat_at_298_K_J_per_g_K": 0.482, "mean_on_site_force_constant_N_per_m": {"Zn": 179, "As": 413, "O": 234}, "rms_displacement_along_one_axis_at_298_K_Å": {"Zn": 0.11, "As": 0.103, "O": 0.123}, "rms_displacement_along_one_axis_at_0_K_Å": {"Zn": 0.046, "As": 0.041, "O": 0.063}, "rms_displacement_by_axis_at_298_K_Å": {"Zn": {"a": 0.118, "b": 0.102, "c": 0.112}, "As": {"a": 0.105, "b": 0.101, "c": 0.103}, "O": {"a": 0.133, "b": 0.115, "c": 0.123}}}, "ground_state": {"method": "r²SCAN", "program": "dft", "energy_above_hull_meV_per_atom": 0, "magnetic_order": "none"}, "notes_on_the_results": {"notes": ["The optical frequencies at Γ are without the shift of the longitudinal modes, which takes none above the highest.", "The zone's boundary is listed only where a wave doubles the cell. The softest mode there has 45% of its kinetic energy on Zn, 34% on As and 21% on O."]}, "run_times": {"this_property": ["r²SCAN single point, 298 runs: from 11 s (44 atoms, 32 k-points) to 2.4 min (88 atoms, 16 k-points) on 16 vCPUs, summing to 4.4 h.", "r²SCAN DFPT permittivity and Born charges with their ground state (44 atoms, 18 k-points, further k-points of its own for the field's response): 26 s on 16 vCPUs (AMD EPYC).", "phonopy, phonon spectrum and thermal properties from given force constants (44 atoms): 13 s on 4 vCPUs (AMD EPYC).", "phonopy, phonon density of states from given force constants (44 atoms): 4 s on 4 vCPUs (AMD EPYC).", "phonopy, phonon dispersion from given force constants (44 atoms): 2 s on 4 vCPUs (AMD EPYC).", "Together these used 71 vCPU-hours."]}}